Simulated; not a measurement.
{"title": "Selective deposition: the packing of a layer of SiMe₂(NMe₂)₂ [bis(dimethylamino)dimethylsilane] on a disordered RuO₂ layer on Ru(0001), with 3.8 OH per nm² (a model of ruthenium's native oxide)", "series": [{"series": "Selective deposition: a layer of SiMe₂(NMe₂)₂ [bis(dimethylamino)dimethylsilane] on each surface", "what_changes": "the surface"}, {"series": "Selective deposition: a layer of each inhibitor on a disordered RuO₂ layer on Ru(0001), with 3.8 OH per nm² (a model of ruthenium's native oxide)", "what_changes": "the inhibitor"}], "layer": "a layer of SiC₄H₁₂N from SiMe₂(NMe₂)₂, held by Si–O bonds, in place of some of the face's H", "equation": "SiMe₂(NMe₂)₂ + H* → SiC₄H₁₂N* + C₂H₇N", "notation": "A star marks what is bound to the surface.", "method": {"slab": "The slab has 3 atomic layers of the metal, of which the lowest is held at the bulk's places, under 16 formula units of RuO₂ that a learned potential cooled from 1400 K. r²SCAN+rVV10 chose the places of three split water molecules, and then relaxed shaken forms and the potential's annealed ones, until 60 further shakes gained under 0.02 eV. For this record DFT relaxed all but the 25 held atoms of the slab's 132 (Ru₉₁H₆O₃₅), in a periodic cell of 13.49 by 13.49 Å at 120° (1.57 nm²) that is 27.5 Å high.", "dft": "Plane-wave PAW DFT, with a cutoff of 540 eV (around which the plane waves fade out), the single k-point (0.25, 0.25), Gaussian smearing of 0.2 eV and a dipole correction. Each gas is one molecule in a box, at the same cutoff. Structures were converged on r²SCAN+rVV10's own forces, nearly always to 0.04 eV/Å, and to 0.1 unless a doubt says otherwise, by our optimiser, in which a learned potential only chooses the next point. Each energy is then a single point with a search for lower electronic states, magnetic ones included. The values in optB88-vdW, rev-vdW-DF2 and RPBE are such single points on r²SCAN+rVV10's structures, and not those methods' own minima or saddles. RPBE has no dispersion term, so can put a state that dispersion binds, as it does a large adsorbed molecule, far too high.", "form": "Its form is the product of a first reaction on the clean face: exchange of its NMe₂ with the face's O–H. Our rule on r²SCAN+rVV10's rates picked it as the likeliest to last, of the forms that were calculated.", "search": "Molecules were added one at a time, from 333 starts in all, which the potential PET-MAD (PET-MAD-S 1.6, learned from r²SCAN without spin), with D3(BJ) added, relaxed and ranked. In that search each took the lowest site that was left, and the earlier ones kept theirs, though DFT may have preferred other sites at each coverage. The best were also annealed from 450 K with a second learned potential. At each listed coverage DFT took a few steps from the best few of each search, and relaxed the lowest. A lower packing may exist.", "warnings": "The optimiser's points go through the program's interface for dynamics, which can warn of a trajectory's energy whenever the search jumps to an unrelated structure. A real change of electronic state at a given structure shows against its single point, and is then listed as a doubt."}, "known_errors": ["This method's transition states missed our check against measurements: r²SCAN+rVV10 put 18 of 19, mostly of small molecules on silicon and metals, lower against the gas than experiments do, and was off by 0.38 eV on average (76% of their mean size, or 3.7 decades in a rate at 250 °C), and rev-vdW-DF2 by 0.30 eV (59%). A second check judged r²SCAN+rVV10's mean errors by pass marks that we fixed beforehand. Its measurements are mostly of small molecules, and its desorptions mostly of weakly bound ones, near 200 K. The 55 free-energy barriers to desorption from metals were 22% off, mostly too high, which passes, but is no better than guessing one value for all (rev-vdW-DF2 was 30% off, mostly too low, and misses). Without Au and Ag r²SCAN+rVV10's error is 32%, which would miss. The 31 on bare oxides and graphite were 18% off, which passes (rev-vdW-DF2 was 29% off, and misses). The 20 prefactors of desorption were 1.5 decades off, mostly too high, which only just passes, but is no better than guessing one value for all. The 16 free-energy barriers to a first reaction on metals were 26% off, mostly too low, which misses (rev-vdW-DF2 was 26% off, mostly too low, and misses). The 14 free-energy barriers to a layer's decomposition on metals were 51% off, mostly too high, which misses, and is no better than guessing one value for all (rev-vdW-DF2 was 50% off, and misses). The worst was four times too high, in a perfect layer that left its fragments no free site, and 3 more layers gave no value. The 10 chances that a precursor reacts at a collision were 4.2 decades off, too high in 8, which misses, and is no better than guessing one value for all (rev-vdW-DF2 was 4.0 decades off, too high in 8, and misses). About half of those references are our estimates from the dose that saturates a face, whereas the calculation is for its best site. The 12 chances that H₂ or CH₄ reacts at a collision with a metal were 1.6 decades off, too high in 12, which passes (rev-vdW-DF2 was 1.0 decades off, too high in 10, and passes). The 43 full layers' densities were 27% off, which misses. On metals the outcome was right for 42 of 43 molecules that react on heating, and 18 of 27 that leave whole, which misses. Another 5 of its slowest cases hadn't ended. No rate was checked for a precursor of Mo, Ru or Hf, on a native oxide, or for any precursor on a layer.", "Of 30 random early layers that were searched again, twice as hard and from another seed, 28 (nine on conductors) were compared in r²SCAN+rVV10, as the other two had since been given another form. The full layer's count changed in 10 (36%), by one molecule in seven and by two in three, so its density is rough. At the same coverage the mean energy of adding moved by 0.05 eV on average (4% of its mean size), either way. The first molecule's moved by over 0.1 eV in five, and by 0.69 eV (32%) at most.", "This is one patch of 1.6 nm², whose sites differ from each other and from other patches', and it has many forms of much the same energy. Its thickness and oxygen content were set, and not calculated. In r²SCAN+rVV10 some of its Ru have weak moments, which weren't checked against a measurement.", "Every molecule takes one form, that of the first on the clean face, and counts only if it lies about as close to the face as that. Later reactions, such as further bonds to the face or cross-links, are left out, as are the barriers to adding each molecule. The cell holds a whole number of molecules, so the density comes in steps of 0.63 per nm². A real layer has disorder and gaps that so small a cell can't show.", "Energies are electronic ones, extrapolated to no smearing, with no zero-point, thermal or entropy terms and no spin–orbit coupling. They hold for this slab and coverage, and the slab's size wasn't varied for this case.", "These are calculated steps on ideal slabs, and no forecast of whether or where a film grows, even where the methods agree. A rule that we built on such steps called 22 of 50 published cases of selective deposition rightly (44%), where always saying “no selectivity” gets 25."], "doubts": ["Some of these results are doubtful; see the notes after them."], "coverages": {"about": "An energy of adding is the equation's, for each molecule that was added since the row before, and is negative where that is favourable. Heights are those of each molecule's top atom above the clean face's four highest heavy atoms. The hidden share and the widest opening (a circle's diameter) are of the molecules' van der Waals spheres, seen from straight above. The spacing is the mean distance to the nearest molecule's foot. Charges are Bader's, for each molecule's largest fragment. All but the energies are r²SCAN+rVV10's.", "in_order": [{"molecules": 0, "per_nm2": 0.0, "protons_on_the_face": {"O–H": 6}, "dipole_e_Å": -0.24, "cell's_moment_muB": 3.8, "work_function_eV": 5.54}, {"molecules": 1, "per_nm2": 0.6, "energy_of_adding_eV": {"r²SCAN+rVV10": -1.59, "rev-vdW-DF2": -1.2, "optB88-vdW": -1.38, "RPBE": -0.22}, "bonds_to_the_face": {"Si–O": {"for_each_molecule": 1.0, "mean_Å": 1.65}, "N–Ru": {"for_each_molecule": 1.0, "mean_Å": 2.14}}, "heights_Å": [3.3], "spacing_Å": 13.5, "hidden_share": 0.27, "widest_opening_Å": 7.9, "charge_e": 1.15, "protons_on_the_face": {"O–H": 5}, "dipole_e_Å": 0.49, "cell's_moment_muB": 4.9, "work_function_eV": 4.71}, {"molecules": 2, "per_nm2": 1.3, "bonds_to_the_face": {"Si–O": {"for_each_molecule": 1.0, "mean_Å": 1.67}, "N–Ru": {"for_each_molecule": 0.5, "mean_Å": 2.12}}, "heights_Å": [3.3, 3.9], "spacing_Å": 7.0, "hidden_share": 0.54, "widest_opening_Å": 6.7, "charge_e": 1.03, "protons_on_the_face": {"O–H": 4}, "dipole_e_Å": 0.72, "cell's_moment_muB": 3.4, "work_function_eV": 4.45}, {"molecules": 3, "per_nm2": 1.9, "is": "the full layer", "bonds_to_the_face": {"Si–O": {"for_each_molecule": 1.0, "mean_Å": 1.67}, "N–Ru": {"for_each_molecule": 0.3, "mean_Å": 2.15}}, "heights_Å": [3.1, 3.4, 3.5], "spacing_Å": 6.2, "hidden_share": 0.8, "widest_opening_Å": 2.9, "charge_e": 0.99, "protons_on_the_face": {"O–H": 3}, "dipole_e_Å": 0.69, "cell's_moment_muB": 2.4, "work_function_eV": 4.48}, {"molecules": 4, "per_nm2": 2.5, "is": "one more than the full layer", "bonds_to_the_face": {"Si–O": {"for_each_molecule": 1.0, "mean_Å": 1.66}, "N–Ru": {"for_each_molecule": 0.2, "mean_Å": 2.14}}, "heights_Å": [3.0, 3.3, 4.0, 4.9], "spacing_Å": 5.0, "hidden_share": 0.93, "widest_opening_Å": 1.6, "charge_e": 0.97, "protons_on_the_face": {"O–H": 2}, "dipole_e_Å": 0.8, "cell's_moment_muB": 6.6, "work_function_eV": 4.36}]}, "full_layer": {"criterion": "By our own criterion the layer is full once further molecules would each gain over 1.3 eV less than the first, on average. That includes 0.3 eV, as its first molecule lies deeper than in the separate calculation on the clean face. The rest is, roughly and within bounds of our own, how much more weakly a molecule could bind and still be taken up and stay at 200 °C.", "molecules": 3, "per_nm2": 1.9, "count_by_each_method_among_the_listed_coverages": {"r²SCAN+rVV10": 3, "rev-vdW-DF2": 4, "optB88-vdW": 4, "RPBE": 3}}, "values": [{"quantity": "the energy of adding the first molecule", "eV": {"r²SCAN+rVV10": -1.59, "rev-vdW-DF2": -1.2, "optB88-vdW": -1.38, "RPBE": -0.22}, "agreement": "The slab's 3 methods with dispersion agree on the sign, and span 0.39 eV, or 25% of r²SCAN+rVV10's value. RPBE, without dispersion, has the same sign as r²SCAN+rVV10."}, {"quantity": "the mean energy of adding a molecule, up to the full layer", "eV": {"r²SCAN+rVV10": -1.26, "rev-vdW-DF2": -1.04, "optB88-vdW": -1.25, "RPBE": 0.05}, "agreement": "The slab's 3 methods with dispersion agree on the sign, and span 0.22 eV, or 17% of r²SCAN+rVV10's value. RPBE, without dispersion, has the opposite sign to r²SCAN+rVV10."}], "notes": ["In optB88-vdW the atoms' moments differ much from r²SCAN+rVV10's in the clean slab, the cell with 1 molecule, the cell with 2 molecules, the cell with 3 molecules, the cell with 4 molecules and the layer with a hole.", "In rev-vdW-DF2 the atoms' moments differ much from r²SCAN+rVV10's in the clean slab, the cell with 1 molecule, the cell with 2 molecules, the cell with 3 molecules, the cell with 4 molecules and the layer with a hole.", "In RPBE the atoms' moments differ much from r²SCAN+rVV10's in the clean slab, the cell with 1 molecule, the cell with 2 molecules, the cell with 3 molecules, the cell with 4 molecules and the layer with a hole."], "structure": {"about": "The full layer as r²SCAN+rVV10 relaxed it, in Å, without the hydrogens on carbon. The vacuum lies along +z.", "cell_in_the_plane": [[13.49, 0.0], [-6.74, 11.68]], "molecules": ["Si -0.03 3.44 15.98; C 1.24 2.63 17.04; C -0.34 5.18 16.53; C -1.58 1.28 16.90; N -1.61 2.52 16.10; C -2.79 3.31 16.53", "Si -2.55 11.36 15.54; C -2.42 13.14 16.05; C -4.20 10.62 15.99; C -0.04 11.08 16.74; N -1.28 10.48 16.30; C -1.29 9.04 16.48", "Si 4.12 7.34 16.13; C 2.88 8.73 16.27; C 3.60 5.86 17.13; C 6.10 9.22 16.40; N 5.62 7.90 16.73; C 6.65 7.05 17.29"], "atoms_of_the_face_that_they_are_bonded_to": "O 0.20 3.15 14.36; Ru 11.90 2.05 14.00; O 4.21 7.00 14.47; O -2.45 11.26 13.88"}, "notes_on_the_results": {"doubts": ["The program warned of the cell with 2 molecules (lower energy magnetic state).", "The program warned of the cell with 3 molecules (unconfirmed state)."]}, "run_times": ["search for a layer's packing with the learned potential PET-MAD and D3(BJ), 5 runs (150 to 222 atoms): 260 to 601 s each on 32 vCPUs (AMD EPYC).", "r²SCAN+rVV10 relaxation, with the learned potential PET-MAD choosing the steps, 2 runs (132 atoms): 682 to 2,075 s each on 16 vCPUs (AMD EPYC, Intel Xeon).", "r²SCAN+rVV10 single point, with a search for lower electronic states, 7 runs (132 to 200 atoms): 877 to 8,282 s each on 16 vCPUs (AMD EPYC, Intel Xeon).", "anneals by molecular dynamics, and relaxations with a learned potential, and not DFT, 4 runs (149 to 200 atoms): 115 to 121 s each on one shared H100.", "r²SCAN+rVV10 start of a relaxation, with the learned potential PET-MAD choosing the steps, 4 runs (149 atoms): 1,105 to 1,956 s each on 16 vCPUs (AMD EPYC).", "a run of the DFT code that needed more memory, 17 runs (149 to 200 atoms): 1,231 to 8,068 s each on 16 vCPUs (AMD EPYC, Intel Xeon).", "r²SCAN+rVV10 start of a relaxation, with the learned potential PET-MAD choosing the steps, 16 runs (149 to 200 atoms): 835 to 5,295 s each on 32 vCPUs (AMD EPYC, Intel Xeon).", "r²SCAN+rVV10 relaxation of a molecule in the DFT code, with the learned potential PET-MAD choosing the steps, 2 runs (10 to 27 atoms): 31 to 41 s each on 8 vCPUs (AMD EPYC).", "r²SCAN+rVV10 single point of a molecule in the DFT code, with a search for lower electronic states, 2 runs (10 to 27 atoms): 20 to 43 s each on 8 vCPUs (AMD EPYC).", "search for a layer's weakest molecule with the learned potential PET-MAD and D3(BJ) (186 atoms): 115 s on 16 vCPUs (AMD EPYC).", "r²SCAN+rVV10 relaxation, with the learned potential PET-MAD choosing the steps (166 atoms): 1,536 s on 32 vCPUs (AMD EPYC).", "rev-vdW-DF2 single point, with a search for lower electronic states, 6 runs (132 to 200 atoms): 674 to 2,671 s each on 16 vCPUs (AMD EPYC, Intel Xeon).", "optB88-vdW single point, with a search for lower electronic states, 6 runs (132 to 200 atoms): 699 to 3,970 s each on 16 vCPUs (AMD EPYC, Intel Xeon).", "RPBE single point, with a search for lower electronic states, 6 runs (132 to 200 atoms): 566 to 2,669 s each on 16 vCPUs (AMD EPYC, Intel Xeon).", "rev-vdW-DF2 single point of a molecule in the DFT code, with a search for lower electronic states, 2 runs (10 to 27 atoms): 17 to 36 s each on 8 vCPUs (AMD EPYC).", "optB88-vdW single point of a molecule in the DFT code, with a search for lower electronic states, 2 runs (10 to 27 atoms): 18 to 37 s each on 8 vCPUs (AMD EPYC).", "RPBE single point of a molecule in the DFT code, with a search for lower electronic states, 2 runs (10 to 27 atoms): 10 to 57 s each on 8 vCPUs (AMD EPYC, Intel Xeon)."]}